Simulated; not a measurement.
{"formula": "Na3In(PO4)2", "space_group": "C2/m", "property": "infrared spectrum", "method": {"name": "r²SCAN, from the harmonic vibrations at Γ and the Born charges", "program": "dft", "known_error": "In our tests of r²SCAN on 200 measured infrared and Raman lines of 41 crystals, half of the frequencies were within 1.6% and nine in ten within 7%, soft ones worst, but no intensity was compared with a measurement."}, "notes": ["By symmetry, the optical modes are 11Ag + 7Bg, seen in Raman spectra alone; and 8Au + 13Bu, seen in infrared spectra alone.", "Only a few kinds of bond are examined in naming a mode's motion, so it may also stretch others.", "The lines are at their harmonic, transverse frequencies. Stability away from Γ wasn't calculated. Intensities are areas, averaged over directions and for a mole of the formula as it's written. A relative one has the largest as 100, and is null where symmetry forbids the line. Brackets give the direction of the field that is absorbed. Only the main shares of the kinetic energy are given.", "The remaining notes are on the crystal's structure and ground state.", "The gap in r²SCAN is typically 20 to 30% too narrow, by our tests."], "values": {"infrared_active_lines": 21, "strongest_line_cm-1": 944, "its_intensity_km_per_mol": 2029, "total_intensity_km_per_mol": 7636, "highest_polar_longitudinal_frequency_cm-1": 1196, "lines": [{"frequency_cm-1": 54, "symmetry": "Au (∥ b)", "relative_intensity": 8, "raman_active": false, "kinetic_energy": "O 59%, Na 38%"}, {"frequency_cm-1": 85, "symmetry": "Bg", "relative_intensity": null, "raman_active": true, "kinetic_energy": "Na 58%, O 41%"}, {"frequency_cm-1": 115, "symmetry": "Ag", "relative_intensity": null, "raman_active": true, "kinetic_energy": "O 47%, Na 35%, P 18%"}, {"frequency_cm-1": 133, "symmetry": "Bu (⊥ b)", "relative_intensity": 1, "raman_active": false, "kinetic_energy": "O 38%, In 34%, Na 26%"}, {"frequency_cm-1": 134, "symmetry": "Au (∥ b)", "relative_intensity": 0, "raman_active": false, "kinetic_energy": "Na 66%, In 22%"}, {"frequency_cm-1": 149, "symmetry": "Au (∥ b)", "relative_intensity": 5, "raman_active": false, "kinetic_energy": "O 49%, Na 48%"}, {"frequency_cm-1": 156, "symmetry": "Bg", "relative_intensity": null, "raman_active": true, "kinetic_energy": "O 58%, Na 41%", "motion": "turns PO₄ groups"}, {"frequency_cm-1": 164, "symmetry": "Au (∥ b)", "relative_intensity": 9, "raman_active": false, "kinetic_energy": "O 51%, Na 27%, In 20%"}, {"frequency_cm-1": 176, "symmetry": "Ag", "relative_intensity": null, "raman_active": true, "kinetic_energy": "Na 46%, O 35%, P 19%"}, {"frequency_cm-1": 181, "symmetry": "Bu (⊥ b)", "relative_intensity": 3, "raman_active": false, "kinetic_energy": "Na 79%, In 15%"}, {"frequency_cm-1": 203, "symmetry": "Bg", "relative_intensity": null, "raman_active": true, "kinetic_energy": "O 72%, P 28%", "motion": "shifts PO₄ groups"}, {"frequency_cm-1": 211, "symmetry": "Ag", "relative_intensity": null, "raman_active": true, "kinetic_energy": "Na 51%, O 38%"}, {"frequency_cm-1": 213, "symmetry": "Bu (⊥ b)", "relative_intensity": 9, "raman_active": false, "kinetic_energy": "Na 84%"}, {"frequency_cm-1": 226, "symmetry": "Bu (⊥ b)", "relative_intensity": 8, "raman_active": false, "kinetic_energy": "In 49%, Na 34%"}, {"frequency_cm-1": 239, "symmetry": "Au (∥ b)", "relative_intensity": 10, "raman_active": false, "kinetic_energy": "O 74%, In 21%"}, {"frequency_cm-1": 256, "symmetry": "Bu (⊥ b)", "relative_intensity": 10, "raman_active": false, "kinetic_energy": "Na 65%, O 20%"}, {"frequency_cm-1": 263, "symmetry": "Ag", "relative_intensity": null, "raman_active": true, "kinetic_energy": "Na 61%, O 28%"}, {"frequency_cm-1": 268, "symmetry": "Bg", "relative_intensity": null, "raman_active": true, "kinetic_energy": "O 99%", "motion": "turns PO₄ groups"}, {"frequency_cm-1": 280, "symmetry": "Bu (⊥ b)", "relative_intensity": 13, "raman_active": false, "kinetic_energy": "Na 70%, O 18%"}, {"frequency_cm-1": 314, "symmetry": "Bu (⊥ b)", "relative_intensity": 4, "raman_active": false, "kinetic_energy": "O 69%, In 23%", "motion": "turns PO₄ groups"}, {"frequency_cm-1": 323, "symmetry": "Ag", "relative_intensity": null, "raman_active": true, "kinetic_energy": "O 83%", "motion": "turns PO₄ groups"}, {"frequency_cm-1": 429, "symmetry": "Ag", "relative_intensity": null, "raman_active": true, "kinetic_energy": "O 99%", "motion": "bends PO₄ groups"}, {"frequency_cm-1": 434, "symmetry": "Au (∥ b)", "relative_intensity": 3, "raman_active": false, "kinetic_energy": "O 98%", "motion": "bends PO₄ groups"}, {"frequency_cm-1": 443, "symmetry": "Bu (⊥ b)", "relative_intensity": 1, "raman_active": false, "kinetic_energy": "O 95%", "motion": "bends PO₄ groups"}, {"frequency_cm-1": 444, "symmetry": "Bg", "relative_intensity": null, "raman_active": true, "kinetic_energy": "O 100%", "motion": "bends PO₄ groups"}, {"frequency_cm-1": 540, "symmetry": "Au (∥ b)", "relative_intensity": 4, "raman_active": false, "kinetic_energy": "O 66%, P 32%", "motion": "bends PO₄ groups"}, {"frequency_cm-1": 551, "symmetry": "Bg", "relative_intensity": null, "raman_active": true, "kinetic_energy": "O 72%, P 27%", "motion": "bends PO₄ groups"}, {"frequency_cm-1": 564, "symmetry": "Bu (⊥ b)", "relative_intensity": 14, "raman_active": false, "kinetic_energy": "O 74%, P 26%", "motion": "bends PO₄ groups"}, {"frequency_cm-1": 574, "symmetry": "Ag", "relative_intensity": null, "raman_active": true, "kinetic_energy": "O 74%, P 25%", "motion": "bends PO₄ groups"}, {"frequency_cm-1": 606, "symmetry": "Bu (⊥ b)", "relative_intensity": 13, "raman_active": false, "kinetic_energy": "O 72%, P 26%", "motion": "bends PO₄ groups"}, {"frequency_cm-1": 614, "symmetry": "Ag", "relative_intensity": null, "raman_active": true, "kinetic_energy": "O 81%, P 18%", "motion": "bends PO₄ groups"}, {"frequency_cm-1": 920, "symmetry": "Bg", "relative_intensity": null, "raman_active": true, "kinetic_energy": "O 58%, P 42%", "motion": "stretches P–O antisymmetrically"}, {"frequency_cm-1": 936, "symmetry": "Bu (⊥ b)", "relative_intensity": 19, "raman_active": false, "kinetic_energy": "O 91%", "motion": "stretches P–O"}, {"frequency_cm-1": 944, "symmetry": "Au (∥ b)", "relative_intensity": 100, "raman_active": false, "kinetic_energy": "O 57%, P 43%", "motion": "stretches P–O antisymmetrically"}, {"frequency_cm-1": 945, "symmetry": "Ag", "relative_intensity": null, "raman_active": true, "kinetic_energy": "O 87%", "motion": "stretches P–O"}, {"frequency_cm-1": 1010, "symmetry": "Ag", "relative_intensity": null, "raman_active": true, "kinetic_energy": "O 69%, P 31%", "motion": "stretches P–O antisymmetrically"}, {"frequency_cm-1": 1031, "symmetry": "Bu (⊥ b)", "relative_intensity": 75, "raman_active": false, "kinetic_energy": "O 66%, P 34%", "motion": "stretches P–O antisymmetrically"}, {"frequency_cm-1": 1121, "symmetry": "Bu (⊥ b)", "relative_intensity": 65, "raman_active": false, "kinetic_energy": "O 62%, P 38%", "motion": "stretches P–O antisymmetrically"}, {"frequency_cm-1": 1170, "symmetry": "Ag", "relative_intensity": null, "raman_active": true, "kinetic_energy": "O 58%, P 41%", "motion": "stretches P–O antisymmetrically"}]}, "structure": {"cell": {"a": 8.635, "b": 5.466, "c": 7.023, "beta": 90.14}, "sites": [["Na", "2a", 0, 0, 0], ["Na", "4i", 0.3104, 0, 0.7854], ["In", "2c", 0, 0, 0.5], ["P", "4i", 0.3469, 0, 0.2775], ["O", "4i", 0.2454, 0, 0.4571], ["O", "4i", 0.2493, 0, 0.099], ["O", "8j", 0.0452, 0.2701, 0.7213]], "relaxed_in": "r²SCAN", "starting_structure": "a calculated one from the Materials Project"}, "ground_state": {"method": "r²SCAN", "program": "dft", "energy_above_hull_meV_per_atom": 0, "magnetic_order": "none"}, "notes_on_the_results": {"notes": ["The Born charges, as means over directions and each element's atoms, are 1.12 for Na, 3.36 for In, 3.33 for P and −1.67 for O. A line's dipole needn't follow from the mean Born charges, since their principal values run from −2.78 to −1.16 for O."]}, "run_times": {"this_property": ["r²SCAN DFPT Γ-point phonons, permittivity and Born charges with their ground state (14 atoms, 64 k-points, further k-points of its own for the field's response): 31 s on 16 vCPUs (Intel Xeon)."]}}